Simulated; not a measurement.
{"formula": "Bi2Te3", "space_group": "R-3m", "property": "the optical frequencies, with the atoms that move in each", "method": {"name": "lattice dynamics at Γ, starting from the crystal as relaxed in HSEsol", "program": "our DFT code", "run_in": "HSEsol", "as_run": ["Our DFT code calculated the vibrations at Γ by perturbation theory in HSEsol, for the relaxed crystal. The force constants come from a coarser k-mesh than usual, and are corrected by the change that r²SCAN shows between the two."], "in_general": "The harmonic frequencies at the zone centre of the primitive cell are calculated in the ground state's own method and magnetic order, for a metal or an insulator. They leave out the longitudinal shift, anharmonicity and the rest of the zone, so they can't show that a crystal is stable. Against 15 or more crystals' measurements, r²SCAN's and HSE06's highest frequency was typically 2 or 3% off, more if soft. Our DFT code gives the force constants, or VASP the forces on displaced atoms, from which our own scripts take them. The scripts impose the crystal's symmetry and the acoustic sum rule, and find the modes."}, "notes": ["Our DFT code calculated the vibrations at Γ by perturbation theory in HSEsol, for the relaxed crystal. The force constants come from a coarser k-mesh than usual, and are corrected by the change that r²SCAN shows between the two."], "values": {"lowest_optical_vibration_at_Γ_in_cm⁻¹": 39, "highest_vibration_at_Γ_without_the_longitudinal_shift_in_cm⁻¹": 149}, "structure": {"cell": {"a": 4.351, "c": 30.964}, "sites": [["Bi", "6c", 0, 0, 0.3984], ["Te", "3a", 0, 0, 0], ["Te", "6c", 0, 0, 0.2133]], "relaxed_in": "HSEsol", "starting_structure": "a measured one from the Crystallography Open Database"}, "notes_on_the_results": {"notes": ["Optical vibrations at Γ in cm⁻¹, each with the element that has the largest share of its kinetic energy: 39 (×2, 72% Bi), 61 (53% Bi), 65 (×2, 56% Te), 106 (×2, 96% Te), 112 (95% Te), 113 (×2, 72% Te), 139 (57% Te), 149 (53% Te). In a polar crystal these are the transverse frequencies.", "Each element's frequency in cm⁻¹, if one of its atoms moved in every primitive cell, all in step, with the other atoms held, as a root mean square over sites and directions: Bi 77 and Te 95. The root mean square of all the frequencies at Γ, with the three acoustic ones as zero, is 88 cm⁻¹."]}, "run_times": {"this_calculation": ["Our DFT code, HSEsol DFPT Γ-point phonons with their ground state (5 atoms, 121 k-points): 56 min on 32 vCPUs (Intel Xeon).", "Our DFT code, r²SCAN DFPT Γ-point phonons with their ground state, 2 runs (5 atoms): 2.4 min (121 k-points) and 3.6 min (338 k-points) on 16 vCPUs (Intel Xeon).", "Together these used 31 vCPU-hours."]}}